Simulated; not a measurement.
{"formula": "Cu3TaTeSe2S", "space_group": "Cm", "property": "Pockels effect", "method": {"name": "r²SCAN perturbation theory for χ⁽²⁾, the Raman tensors, the Born charges and the vibrations at Γ, in a clamped cell at 0 K and at low optical frequency", "program": "The DFT code, with our own scripts for combining those by Veithen, Gonze and Ghosez's formula", "known_error": "In our tests on ten bulk crystals with gaps over 1.5 eV in r²SCAN, a main entry was typically 16% from the measured one and 0.6 to 1.3 times it, but three or four times off against films of AlN and GaN, and other entries were rougher."}, "notes": ["r is in Voigt's notation, with x along a, y along b and z normal to both. Symmetry gives the entries that aren't listed, and all change sign in the inverted crystal.", "Each largest value is over all polarisations of the light and directions of the field. The field's sense, which isn't given, is the one that makes r positive, and its parts' signs follow that.", "A field E changes the refractive index n by −n³rE/2.", "Copper's filled 3d levels lie too high in r²SCAN, which often makes the gap far too narrow, so the electrons' response may be several times too large.", "A direction in square brackets is a lattice vector's.", "The electrons' and the ions' parts are given for the six largest entries only.", "The values leave out spin–orbit coupling.", "The remaining notes are on the crystal's structure and ground state.", "r²SCAN puts Cu's and Ag's filled d levels too high, so such a compound's gap is typically 0.6 to 1.1 eV too narrow, and can close."], "values": {"largest_r_pm_per_V": 1.43, "largest_n3r_pm_per_V": 26.8, "largest_n3r_over_the_permittivity_along_the_field_pm_per_V": 3.68, "of_the_largest_r": {"light_polarised": "along [101]", "field": "at θ = 42° from z and φ = 0° from x", "electrons_part_pm_per_V": 1.47, "ions_part_pm_per_V": -0.04, "clamped_permittivity_along_the_field": 7.29, "vibrations_that_give_most": [{"frequency_cm-1": 271, "part_pm_per_V": 0.3, "kinetic_energy": "59% on Se and 26% on Ta"}, {"frequency_cm-1": 222, "part_pm_per_V": -0.29, "kinetic_energy": "49% on Te, 26% on Ta, 11% on Se and 11% on Cu"}, {"frequency_cm-1": 123, "part_pm_per_V": -0.08, "kinetic_energy": "29% on Cu, 29% on Ta, 20% on Te and 20% on Se"}]}, "r_pm_per_V": {"r13": 0.89, "r51": 0.89, "r21": -0.8, "r23": -0.74, "r42": -0.61, "r62": -0.56, "r53": 0.53, "r31": 0.28, "r33": -0.06, "r11": 0.03}, "electrons_parts_pm_per_V": {"r13": 1.05, "r51": 1.04, "r21": -0.79, "r23": -0.86, "r42": -0.83, "r62": -0.78}, "ions_parts_pm_per_V": {"r13": -0.16, "r51": -0.15, "r21": -0.01, "r23": 0.12, "r42": 0.22, "r62": 0.21}, "refractive_indices_for_light_polarised": {"at θ = 57° from z and φ = 180° from x": 2.591, "along b": 2.618, "at θ = 33° from z and φ = 0° from x": 2.661}}, "structure": {"cell": {"a": 8.033, "b": 8.074, "c": 5.712, "beta": 92.48}, "sites": [["Cu", "2a", 0, 0, 0], ["Cu", "4b", 0.2443, 0.2432, 0.4933], ["Ta", "2a", 0.992, 0, 0.4983], ["Te", "2a", 0.7204, 0, 0.2189], ["Se", "4b", 0.4995, 0.2533, 0.7441], ["S", "2a", 0.2235, 0, 0.2729]], "relaxed_in": "r²SCAN", "starting_structure": "a calculated one from the Materials Project"}, "ground_state": {"method": "r²SCAN", "program": "dft", "energy_above_hull_meV_per_atom": 0, "magnetic_order": "none"}, "notes_on_the_results": {"notes": ["The electrons' response keeps r²SCAN's own gap, which is about 1.6 eV on its k-mesh, though a mesh can miss the band edges. The cell is clamped, as above its acoustic resonances, so the part that a piezoelectric strain adds is left out.", "The product n³r is largest for about the same light and field as r.", "The ratio of n³r to the clamped permittivity along the field is largest for about the same light and field as r."]}, "run_times": {"this_property": ["r²SCAN DFPT Raman tensors and χ⁽²⁾ with their ground state (8 atoms, 4×4×4 k-mesh, 6×6×6 k-mesh for the density and further k-points of its own for the field's response): 3.1 min on 16 vCPUs (AMD EPYC).", "r²SCAN DFPT Γ-point phonons, permittivity and Born charges with their ground state (8 atoms, 96 k-points, further k-points of its own for the field's response): 45 s on 16 vCPUs (AMD EPYC).", "Together these used 61 vCPU-minutes."]}}